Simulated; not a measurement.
{"formula": "In3HfI7", "space_group": "Cm", "property": "orbital make-up of the electronic states", "method": {"name": "r²SCAN+rVV10, with Löwdin's projections of the states", "program": "our DFT code", "known_error": "In our tests on 61 crystals, our DFT code and VASP agreed within 0.05 eV on a centre and 1 point on a share nine times in ten, but another choice of orbitals often changes a share by 10 to 60% of itself, and typically moves a centre by 0.1 eV, or by 0.3 for an early metal's d and 0.7 for a metal's p."}, "notes": ["Our DFT code projects the states on free atoms' orbitals, made orthogonal by Löwdin's method, and our own script averages over energy, so counts and shares are approximate.", "A shell's centre is the mean energy of the middle 80% of its filled states, over all its element's atoms, and its marks are the means around their 10% and 90% points. Its count includes its share of the bonds, so a formally empty shell has one too.", "Energies are from the valence-band top, and states are counted down to −17 eV. A shell may have gaps between its marks, so its centre is a mean and needn't be a level. Weight in a distant band can pull a mark far out, and the centre too.", "The shares of the highest filled and the lowest empty state are means over any states that are degenerate with them. Those within 0.3 eV can differ, since a flatter band nearby can outweigh that state.", "The rest of the states lies in shells that aren't named, such as most elements' outer s, or in no orbital, as between the atoms. Most metals' empty p shells aren't projected on, so their neighbours' counts and shares take in part of that weight.", "These states are calculated without spin–orbit coupling, which would split Hf 5d, I 5p and In 5p.", "The remaining notes are on the crystal's structure and ground state.", "The gap of a halide in r²SCAN+rVV10 is typically 25 to 35% too narrow, by our tests."], "caution": "The crystal's structure or ground state is in some doubt; see the notes after the results.", "values": {"filled_shells": {"In 5s": {"electrons_per_atom": 1.9, "centre_eV": -3.19, "lower_mark_eV": -5.2, "upper_mark_eV": -0.5}, "In 5p": {"electrons_per_atom": 1.0, "centre_eV": null, "lower_mark_eV": null, "upper_mark_eV": -1.3}, "Hf 5d": {"electrons_per_atom": 2.7, "centre_eV": null, "lower_mark_eV": null, "upper_mark_eV": -1.5}, "I 5p": {"electrons_per_atom": 5.2, "centre_eV": -2.47, "lower_mark_eV": -4.2, "upper_mark_eV": -1.1}}, "shares_within_0.3_eV_of_the_valence_band_top_percent": {"I 5p": 46, "In 5s": 45, "In 5p": 5, "Hf 5d": 2, "the rest": 1}, "shares_within_0.3_eV_of_the_conduction_band_bottom_percent": {"Hf 5d": 70, "In 5p": 13, "I 5p": 12, "In 5s": 1, "the rest": 4}, "shares_of_the_highest_filled_state_percent": {"In 5s": 51, "I 5p": 44, "In 5p": 3, "the rest": 1}, "shares_of_the_lowest_empty_state_percent": {"Hf 5d": 72, "In 5p": 17, "I 5p": 7, "the rest": 4}}, "structure": {"cell": {"a": 12.219, "b": 9.662, "c": 9.032, "beta": 121.36}, "sites": [["In", "2a", 0, 0, 0], ["In", "4b", -0.0153, 0.317, 0.4104], ["Hf", "2a", 0.495, 0, 0.9171], ["I", "2a", 0.3001, 0, -0.0025], ["I", "2a", 0.6807, 0, 0.8188], ["I", "2a", 1.005, 0, 0.3772], ["I", "4b", 0.142, 0.3013, 0.1836], ["I", "4b", 0.3687, 0.2183, 0.6796]], "relaxed_in": "r²SCAN+rVV10", "starting_structure": "a calculated one from the Alexandria database"}, "ground_state": {"method": "r²SCAN+rVV10", "program": "our DFT code", "energy_above_hull_meV_per_atom": 66, "magnetic_order": "none"}, "notes_on_the_results": {"notes": ["Part of In 5p lies far down, among the s bands, which pull its lower mark down to −12.7 eV, and can pull its centre too, which comes out at −4.15 eV, so neither is given as a value.", "Part of Hf 5d lies far down, among the s bands, which pull its lower mark down to −9.8 eV, and can pull its centre too, which comes out at −3.49 eV, so neither is given as a value.", "The remaining notes are on the crystal's structure and ground state.", "The crystal's relaxation moved far from the starting structure."]}, "run_times": {"this_property": ["Our DFT code, r²SCAN+rVV10 single point with density of states (11 atoms, 4×4×4 k-mesh, 8×8×8 k-mesh for the density of states): 2.8 min on 16 vCPUs (Intel Xeon)."]}}